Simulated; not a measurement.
{"formula": "ScAg4Sn", "space_group": "P6/mmm", "property": "plasma frequency and Fermi velocity", "method": {"name": "r²SCAN", "program": "The DFT code and BoltzTraP2 26.3.1", "known_error": "In our tests on 28 metals, its plasma frequencies missed the measured ones by 13% in the median and were mostly too high, most of all in the magnets Fe and FeSn, at 1.7 and 2.6 times the measured."}, "notes": ["BoltzTraP2 interpolated the bands from 360 irreducible k-points. The sums over the Fermi surface are at 300 K, without spin–orbit coupling. The plasma frequency is Drude's, unscreened. All electrons are taken to have one mean free path λ, which isn't calculated. Correlations that make electrons heavier are left out."], "values": {"plasma_frequency_eV": 4.45, "rms_fermi_velocity_1e5_m_per_s": 6.73, "resistivity_times_mean_free_path_1e-16_ohm_m2": 18.5, "lowest_plasma_frequency_eV": 3.84, "highest_plasma_frequency_eV": 4.73, "resistivity_times_mean_free_path_along_best_axis_1e-16_ohm_m2": 16.7, "resistivity_times_mean_free_path_along_worst_axis_1e-16_ohm_m2": 23.5}, "structure": {"cell": {"a": 4.792, "c": 5.844}, "sites": [["Sc", "1a", 0, 0, 0], ["Ag", "4h", "1/3", "2/3", 0.2429], ["Sn", "1b", 0, 0, 0.5]], "relaxed_in": "r²SCAN", "starting_structure": "a calculated one from the Alexandria database"}, "ground_state": {"method": "r²SCAN", "program": "dft", "energy_above_hull_meV_per_atom": 105, "magnetic_order": "none"}, "notes_on_the_results": {"notes": ["The plasma frequency is 4.73 eV in the ab plane and 3.84 along c, with a root mean square of 4.45. On their own k-mesh, these sums have 0.32 states per eV and atom at the Fermi level.", "The resistivity times λ is 16.7 × 10⁻¹⁶ Ω m² in the ab plane and 23.5 along c, with a harmonic mean of 18.5."]}, "run_times": {"this_property": ["r²SCAN single point with band energies, 2 runs (6 atoms, 448 k-points): 11 s (bands at 70 k-points) and 12 s (bands at 144 k-points) on 4 vCPUs (AMD EPYC).", "r²SCAN single point with band energies, 3 runs (6 atoms, 448 k-points): from 6 s (bands at 360 k-points) to 12 s (bands at 320 k-points) on 16 vCPUs (AMD EPYC), summing to 27 s.", "BoltzTraP2, band interpolation and Boltzmann transport, 3 runs (6 atoms, 5 bands): from 9 s (360 irreducible k-points) to 10 s (144 irreducible k-points) on 4 vCPUs (AMD EPYC), summing to 29 s.", "Together these used 11 vCPU-minutes."]}}